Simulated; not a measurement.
{"formula": "LaCoIn5", "space_group": "P4/mmm", "property": "electron–phonon coupling and superconductivity", "method": {"name": "An attempt at harmonic phonons and their coupling to the electrons by linear response in r²SCAN, without spin–orbit coupling, and then at the isotropic Eliashberg equations, with an assumed μ* of 0.13, the conventional value (arXiv:cond-mat/9604124), which we take at the phonons' root mean square energy", "program": "dft", "known_error": "In our tests on 39 superconductors it gave 0.3 to 5.5 times the measured transition temperature, and typically 1.3 times, on 20 its λ was typically 1.5 times the value inferred from experiment, and a few metals that hardly superconduct, or don't, got transitions of up to 12 K."}, "notes": ["The remaining notes are on the crystal's structure and ground state.", "r²SCAN puts the magnetic metals Cr, Fe and Co too low in energy beside many of their compounds, so one that has been made can seem unstable, most of all where that element is among its competing phases."], "caution": "Some of these results are doubtful; see the notes after them.", "values": {"electron_phonon_coupling_lambda": null, "superconducting_temperature_K": null}, "structure": {"cell": {"a": 4.644, "c": 7.643}, "sites": [["La", "1a", 0, 0, 0], ["Co", "1b", 0, 0, 0.5], ["In", "1c", 0.5, 0.5, 0], ["In", "4i", 0, 0.5, 0.3124]], "relaxed_in": "r²SCAN", "starting_structure": "a calculated one from the Materials Project"}, "ground_state": {"method": "r²SCAN", "program": "dft", "energy_above_hull_meV_per_atom": 16, "magnetic_order": "antiferromagnetic"}, "notes_on_the_results": {"notes": ["No value is given. The ground state has moments, which a run in PBEsol didn't keep, and this calculation is of the crystal without them.", "The run's numbers follow all the same. They may be far off.", "The DFT code relaxed the crystal again in r²SCAN, where its volume is 0.5% smaller. Linear response gave its harmonic phonons and their coupling to the electrons, on a mesh that stands for a supercell 12 Å wide. The electrons' smearing of 0.4 eV, with which the phonons were calculated, can hide a weak charge-density wave. For the sums over the Fermi surface, the phonons and their coupling were interpolated onto a much denser mesh.", "Coupling: λ = 0.23, with 0.34 states per eV per atom at r²SCAN's Fermi level. The density of states is averaged over much less than 0.1 eV, and a mean over that range differs from it. The phonons that couple have a logarithmic mean of 11.7 meV and a root mean square of 13.9 meV, so λ⟨ω²⟩ = 44 meV². That product goes inversely as the mass of the atoms that move, so it weighs light atoms most, and compares the strength of scattering only between crystals of like masses. The highest phonon is 23.4 meV.", "Phonons under 12.2 meV give half of λ. By wavevector, the 46% of the zone that couples most strongly gives half. The three lowest of the 21 branches give 21%. By the atoms that move, La gives 0.03, Co gives 0.03 and In gives 0.17.", "Transition: the isotropic Eliashberg equations give none down to 0.1 K with an assumed repulsion of μ* = 0.13, or even 0.10.", "The coupling makes the electrons 1 + λ = 1.23 times as heavy, and with that their heat capacity over the temperature is γ = 6.90 mJ/(mol K²) per formula unit. The bands alone give a plasma energy of E = 4.2 eV and a Fermi speed of v = 0.68 × 10⁶ m/s, in the mean over directions. With no isotropic transition, no gap, penetration depth or coherence length is given.", "With an eighth of the points on the mesh for the Fermi surface, λ comes out 3% lower. The full mesh's density of states is within 3% of the converged one. The phonons' own mesh wasn't refined. At q = (0, 0, 0.5), q = (0.5, 0, 0.5) and q = (0.5, 0.5, 0.5) in the reciprocal axes of the cell that is given, where a distortion would double the primitive cell, the phonons are merely interpolated, so an instability there could be missed.", "The remaining notes are on the crystal's structure and ground state.", "Only some starts reach its moments, and DFT often gives such a metal moments that the real one lacks, so this one's may not be real."]}, "run_times": {"this_property": ["r²SCAN single point, 2 runs (7 atoms): 9 s (75 k-points) and 32 s (512 k-points) on 4 vCPUs (Intel Xeon).", "r²SCAN relaxation (7 atoms, 216 k-points, 4 steps): 24 s on 4 vCPUs (Intel Xeon).", "r²SCAN DFPT electron–phonon coupling with its ground state, Boltzmann resistivity and Eliashberg equations (7 atoms, 216 k-points, 8-point q-mesh, 4,096-point fine k- and q-mesh): 74 min on 16 vCPUs (Intel Xeon).", "Together these used 20 vCPU-hours."]}}